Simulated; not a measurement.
{"formula": "(NH4)2SrFe(CN)6·2H2O", "space_group": "C2/c", "property": "effective masses", "method": {"name": "r²SCAN+rVV10 without spin–orbit coupling or phonons, as the bare bands' conductivity masses, averaged over each edge's carriers at 300 K", "program": "The DFT code and BoltzTraP2 26.3.1"}, "notes": ["A carrier's mass is the harmonic mean over directions.", "The distance to the next band is the least at one k-point, among the states within 0.1 eV of the edge.", "A density-of-states mass gives the effective density of states at 300 K, and can lie under the conductivity mass where a band isn't parabolic.", "Coordinates of k are in the reciprocal axes of the conventional cell.", "The remaining notes are on the crystal's structure and ground state.", "The gap in r²SCAN+rVV10 is typically 20 to 30% too narrow, by our tests."], "caution": "Some of these results are doubtful; see the notes after them.", "values": {"electron_mass_mₑ": 3.6, "electron_masses_by_direction_mₑ": {"along c": 2.2, "normal to the bc plane": 5.2, "along b": 5.5}, "electron_density_of_states_mass_mₑ": 2.9, "effective_density_of_conduction_states_at_300_K_per_cm3": 1.3e+20, "conduction_bottom_at": "Γ", "distance_to_the_next_conduction_band_eV": 0.01, "hole_mass_mₑ": 11, "hole_masses_by_direction_mₑ": {"at 16° from a": 7.5, "along b": 12, "at 16° from the normal to the ab plane": 16}, "hole_density_of_states_mass_mₑ": 7.3, "effective_density_of_valence_states_at_300_K_per_cm3": 5e+20, "valence_top_at": "zone-boundary point k = (1, 0, 0)", "distance_to_the_next_valence_band_eV": 0.0}, "structure": {"cell": {"a": 12.103, "b": 7.413, "c": 15.05, "beta": 106.61}, "sites": [["Sr", "4e", 0, 0.2341, 0.25], ["Fe", "4c", 0.25, 0.25, 0], ["C", "8f", 0.138, 0.0868, 0.935], ["C", "8f", 0.1543, 0.3198, 0.0726], ["C", "8f", 0.1876, 0.4335, 0.9145], ["O", "8f", 0.1913, 0.0635, 0.2538], ["N", "8f", 0.0675, 0.0159, 0.3953], ["N", "8f", 0.0984, 0.3685, 0.1201], ["N", "8f", 0.1107, 0.2423, 0.5738], ["N", "8f", 0.1549, 0.449, 0.3614], ["H", "8f", 0.0594, 0.1545, 0.5976], ["H", "8f", 0.0891, 0.2274, 0.5032], ["H", "8f", 0.0969, 0.3739, 0.5907], ["H", "8f", 0.1959, 0.2077, 0.6021], ["H", "8f", 0.2292, 0.0254, 0.7994], ["H", "8f", 0.237, 0.0644, 0.2104]], "relaxed_in": "r²SCAN+rVV10", "starting_structure": "a measured one from the Crystallography Open Database"}, "ground_state": {"method": "r²SCAN+rVV10", "program": "dft", "energy_above_hull_meV_per_atom": 127, "magnetic_order": "none"}, "notes_on_the_results": {"on_the_method": {"known_error": "We have no test on bands as narrow as its electrons' and holes', whose masses depend strongly on the functional, and whose real carriers often hop as small polarons."}}, "run_times": {"this_property": ["r²SCAN+rVV10 single point with band energies, 5 runs (60 atoms, 18 k-points): from 17 s (bands at 31 k-points) to 95 s (bands at 320 k-points) on 16 vCPUs (AMD EPYC), summing to 4.5 min.", "BoltzTraP2, band interpolation and Boltzmann transport (60 atoms, 17 bands, 386 irreducible k-points): 7 s on 4 vCPUs (AMD EPYC).", "Together these used 72 vCPU-minutes."]}}